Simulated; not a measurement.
{"formula": "Cs2CaRuH6", "space_group": "P-3m1", "property": "Mössbauer parameters", "of": {"nucleus": "99Ru"}, "method": {"name": "r²SCAN", "program": "dft", "known_error": "In our tests its isomer shifts missed 11 measured ones by 0.06 mm/s on average, of a range of 1.9."}, "notes": ["The parameters are for atoms at rest. Velocities are for the γ ray of 89.4 keV. The coupling is eQVzz, for the excited level's tabulated quadrupole moment Q of +231 mb (Stone, IAEA, INDC(NDS)-0833, 2021).", "The isomer shift is against Ru metal, from the density at the nucleus by a straight line that is fitted to the measured shifts of 11 sites. Four of those are complex ions, which we calculated in salts of our own choice. We haven't compared this nucleus's calculated couplings with measured ones.", "The remaining notes are on the crystal's structure and ground state.", "The gap in r²SCAN is typically 20 to 30% too narrow, by our tests."], "structure": {"cell": {"a": 6.556, "c": 5.551}, "sites": [["Cs", "2d", "1/3", "2/3", 0.3371], ["Ca", "1a", 0, 0, 0], ["Ru", "1b", 0, 0, 0.5], ["H", "6i", 0.1268, 0.8732, 0.6782]], "relaxed_in": "r²SCAN", "starting_structure": "a calculated one from the Alexandria database"}, "values": {"sites": {"Ru": {"isomer_shift_mm_per_s": -0.31, "quadrupole_coupling_mm_per_s": 0.26, "Vzz_1e21_V_per_m2": 3.4, "asymmetry": 0, "Vzz_axis": "along c"}}}, "ground_state": {"method": "r²SCAN", "program": "dft", "energy_above_hull_meV_per_atom": 68, "magnetic_order": "none"}, "notes_on_the_results": {"notes": ["By Löwdin's projections, Ru's d orbitals hold 7.50 electrons, and dxy + dx²−y² − (dxz + dyz)/2 − dz² is +0.04, with z along the axis of Vzz. These counts move charge from anions to cations, so they compare only between sites with like neighbours, and to about 0.03 electron. A positive imbalance makes Vzz more positive, but uneven p orbitals, which aren't counted, often outweigh it."]}, "run_times": {"this_property": ["r²SCAN single point with electric field gradients (10 atoms, 243 k-points): 8 s on 4 vCPUs (Intel Xeon).", "r²SCAN single point (10 atoms, 243 k-points): 12 s on 4 vCPUs (Intel Xeon).", "Together these used 80 vCPU-seconds."]}}